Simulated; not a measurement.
{"formula": "Cs2CuCl4", "space_group": "Pnma", "property": "the elastic constants, and the bulk, shear and Young's moduli", "method": {"name": "small strains, starting from the crystal as relaxed in AM05", "program": "VASP 6.6.1", "run_in": "AM05", "as_run": ["VASP strained the relaxed crystal, in AM05."], "in_general": "The cell is strained slightly along each independent direction, its atoms are relaxed, and the elastic constants are read from the stresses, in the ground state's own method and magnetic order. The moduli are Hill's means for a dense polycrystal at 0 K. They say how a perfect crystal gives at first, and nothing of when it yields or breaks. Our DFT code, VASP or ABINIT gives the forces and stresses, and our own scripts fit the constants to them. Outside our DFT code they also relax the atoms, and they correct VASP's stress for its cutoff."}, "notes": ["VASP strained the relaxed crystal, in AM05."], "caution": "Some of these results are doubtful; see the notes after them.", "structure": {"cell": {"a": 9.986, "b": 7.735, "c": 12.423}, "sites": [["Cs", "4c", 0.0124, 0.25, 0.1738], ["Cs", "4c", 0.1314, 0.25, 0.5997], ["Cu", "4c", 0.2306, 0.25, 0.9167], ["Cl", "4c", 0.0125, 0.25, 0.8745], ["Cl", "4c", 0.3459, 0.25, 0.0718], ["Cl", "8d", 0.2165, 0.0145, 0.3618]], "relaxed_in": "AM05", "starting_structure": "a measured one from the Crystallography Open Database"}, "values": {"bulk_modulus_in_GPa": null, "shear_modulus_in_GPa": null, "Young's_modulus_in_GPa": null}, "notes_on_the_results": {"notes": ["Stiffness: a strain of about 1% moves atoms by up to 0.16 Å, too far for the stresses to be taken as linear in it, so there are no reliable elastic constants. The crystal is very soft along that motion, or unstable. Atoms of the site Cl2 move furthest, one of them roughly along b, under the strain ε₁ = +1%, ε₄ = +1.5% (x along a and y in the plane of a and b).", "A linear fit to the stresses all the same gives, in GPa, C₁₁ = 13.9, C₁₂ = 5.9, C₁₃ = 7.9, C₂₂ = 16.7, C₂₃ = 6.0, C₃₃ = 14.4, C₄₄ = −4.7, C₅₅ = 4.0, C₆₆ = −0.1 (atoms relaxed under strains of about 1%, x along a and y in the plane of a and b). By those the crystal would be mechanically unstable. These numbers may be far off, and don't count as results."]}, "run_times": {"this_calculation": ["The learned potential PET-OMat, finite-difference Hessian to precondition DFT's relaxation, 7 runs (28 atoms): 12 to 14 s each on 4 vCPUs (AMD EPYC), summing to 93 s.", "VASP, AM05 relaxation in a fixed cell for the elastic constants, 7 runs (28 atoms, 240 k-points, spin-polarised): from 81 min (3 steps) to 8.8 h (8 steps) on 32 vCPUs, summing to 34 h.", "Together these used 1075 vCPU-hours."]}}